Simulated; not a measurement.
{"formula": "Rh2Pd2Pt", "space_group": "Cmcm", "property": "magnetic ground state among collinear orders", "method": {"name": "r²SCAN", "program": "dft", "known_error": "On metals with no moment on V to Ni or in an f shell in our tests, it told rightly whether a magnet has a net moment or is an antiferromagnet in 4 of 7, gave moments to 7 of 18 that have no magnetic order, and made weak magnets' moments several times too large. Its competing phases and elements may have used any of our builds. Put on one zero, their energies agreed within 0.13 meV per atom in nine of ten, but about one magnetic run in fifty ended in another state."}, "notes": ["The values leave out spin–orbit coupling."], "values": {"magnetic_order": "none", "kind_of_order_is_decided_in_this_method": true, "net_moment_μB_per_formula_unit": 0.0}, "structure": {"cell": {"a": 3.864, "b": 19.467, "c": 3.858}, "sites": [["Rh", "4c", 0, 0.1548, 0.25], ["Rh", "4c", 0, 0.7502, 0.25], ["Pd", "4c", 0, 0.5517, 0.25], ["Pd", "4c", 0, 0.9479, 0.25], ["Pt", "4c", 0, 0.3465, 0.25]], "relaxed_in": "r²SCAN", "starting_structure": "a calculated one from the Alexandria database"}, "ground_state": {"method": "r²SCAN", "program": "dft", "energy_above_hull_meV_per_atom": 17}, "notes_on_the_results": {"notes": ["No lower state came from starting with parallel or opposed spins. The first, coarse run had moments, which died in the relaxation."]}}